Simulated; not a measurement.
{"formula": "Au7Ga", "space_group": "Fm-3m", "property": "orbital make-up of the electronic states", "method": {"name": "r²SCAN, with Löwdin's projections of the states", "program": "our DFT code", "known_error": "In our tests on 61 crystals, our DFT code and VASP agreed within 0.05 eV on a centre and 1 point on a share nine times in ten, but another choice of orbitals often changes a share by 10 to 60% of itself, and typically moves a centre by 0.1 eV, or by 0.3 for an early metal's d and 0.7 for a metal's p."}, "notes": ["Our DFT code projects the states on free atoms' orbitals, made orthogonal by Löwdin's method, and our own script averages over energy, so counts and shares are approximate.", "A shell's centre is the mean energy of the middle 80% of its filled states, over all its element's atoms, and its marks are the means around their 10% and 90% points. Its count includes its share of the bonds, so a formally empty shell has one too.", "Energies are from the Fermi level, and states are counted down to −12 eV, or −17 for Ga 4s and Ga 4p. A shell may have gaps between its marks, so its centre is a mean and needn't be a level. Weight in a distant band can pull a mark far out, and the centre too.", "Densities of states are of both spins, and are converged to about 5%, except beside narrow peaks and in dips. Those at the Fermi level are averaged over about 0.1 eV, so beside a steep edge they take in its tail.", "These states are calculated without spin–orbit coupling, which would split Au 5d."], "caution": "Some of these results are doubtful; see the notes after them.", "structure": {"cell": {"a": 8.22}, "sites": [["Au", "4a", 0, 0, 0], ["Au", "24d", 0, 0.25, 0.25], ["Ga", "4b", 0.5, 0.5, 0.5]], "relaxed_in": "r²SCAN", "starting_structure": "a calculated one from the Alexandria database"}, "values": {"filled_shells": {"Au 5d": {"electrons_per_atom": 9.7, "centre_eV": -4.47, "lower_mark_eV": -6.5, "upper_mark_eV": -2.4}, "Ga 4s": {"electrons_per_atom": 1.5, "centre_eV": -6.31, "lower_mark_eV": -9.4, "upper_mark_eV": -1.4}, "Ga 4p": {"electrons_per_atom": 2.4, "centre_eV": -4.29, "lower_mark_eV": -7.5, "upper_mark_eV": -0.4}}, "states_at_the_fermi_level_per_eV_per_atom": 0.31, "mean_states_per_eV_per_atom_in_ranges_from_the_fermi_level": {"−1.5 to 0 eV": 0.29, "−0.3 to 0 eV": 0.41, "0 to 0.3 eV": 0.25, "0 to 1.5 eV": 0.28}, "shares_at_the_fermi_level_percent": {"Au 5d": 30, "Ga 4p": 19, "Ga 4s": 6, "the rest": 45}, "states_at_the_fermi_level_per_eV_per_atom_of_its_element": {"Au 5d": 0.11, "Ga 4s": 0.15, "Ga 4p": 0.49}}, "ground_state": {"method": "r²SCAN", "program": "our DFT code", "energy_above_hull_meV_per_atom": 40, "magnetic_order": "none"}, "notes_on_the_results": {"notes": ["Within 1.5 eV of the Fermi level the density of states, per eV and atom and averaged over about 0.1 eV, is highest (0.42) at −0.10 eV. Within 1.5 eV of the Fermi level it is lowest (0.15) at −1.00 eV.", "The rest of the states lies in shells that aren't named, such as most elements' outer s, or in no orbital, as between the atoms. At the Fermi level it is so large that the named shells are a poor description. Most metals' empty p shells aren't projected on, so their neighbours' counts and shares take in part of that weight."]}, "run_times": {"this_property": ["Our DFT code, r²SCAN single point with density of states (8 atoms, 8×8×8 k-mesh, 14×14×14 k-mesh for the density of states): 31 s on 4 vCPUs (AMD EPYC)."]}}